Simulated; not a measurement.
{"step": "CCCHCC* → CHCC* + C2*", "face": "NiAl(110)", "about": "Part of a network of reactions for the thermal atomic layer deposition of NiAl on itself. The slab was cut from the crystal at rev-vdW-DF2's lattice (a = 2.881 Å), and is 6.2 Å thick, with its lowest 50% of atoms held and Al and Ni outermost. In rev-vdW-DF2 it had the lowest surface energy of 8 endings of 5 low-index faces that aren't polar, each in its smallest cell, at chemical potentials midway between those of the film's equilibria with its two neighbouring solids. In rev-vdW-DF2's tests of this slab with Cl, CO and an adatom, a finer k-mesh than the energies' moved an energy of adsorption by up to 0.02 eV (1.2%), a wider cell (where the site was the same) by 0.01 eV (1.1%), and more held layers by 0.04 eV (2.9%), where the percentages are of those energies' mean size.", "method": "Plane-wave PAW DFT in our DFT code. rev-vdW-DF2 made the structures and vibrations, from starts that learned potentials proposed, and r²SCAN+rVV10, optB88-vdW and RPBE are single points on those structures. optB88-vdW is close kin to rev-vdW-DF2, so their agreement shows little, and RPBE has no dispersion, so it binds large fragments too weakly. A star marks what is adsorbed. Each fragment is alone in its cell on a clean face, where a film that grows is crowded and rough. Energies are electronic, with no zero-point energy unless they say so. The slab is Al32Ni32, with its lowest 32 atoms held, in a cell of 0.94 nm² by 22.5 Å, with a dipole correction. Its k-mesh is 2×2 shifted for structures and 3×3 for energies, which are extrapolated from a Gaussian smearing of 0.2 eV. Each energy had a search for lower electronic states. rev-vdW-DF2's also tested for a magnet, and the other methods have spin only where it found one. Wavenumbers are with the slab held still, so by the reduced mass the stretch of a bond to one of its atoms is too low, by up to about half where that atom is much the lighter. Reactants and products are each at their lowest found, and apart, from runs that aren't among those timed here. Atoms count as bonded within 1.22 times the sum of their covalent radii plus 0.1 Å, and hollows of different stacking aren't told apart.", "search": "The learned potential PET-MAD began 18 scans and 40 guesses with the bonds half made, and refined the lowest, which it also tried at 24 other places. Another learned potential climbed from 32 copies of the lowest tops. DFT tried 2 of the lowest paths, and a lower one may exist. Moves between sites and conformers are taken to be faster than the step. One calculator jumped between all these structures, which is the likely cause of any warning on its trajectory's energy.", "known_errors": ["Against 15 barriers of small molecules on Ru, Rh, Ir and NiAl, derived from measurements (three are those of functionals that match molecular beams, one of them RPBE), the mean absolute error was 0.41 eV (46% of the mean size) in rev-vdW-DF2, 0.50 (55%) in r²SCAN+rVV10, 0.35 (39%) in optB88-vdW and 0.16 (18%) in RPBE. On average rev-vdW-DF2 put the 7 from the gas 0.56 eV (77%) too low, the 5 splittings on the surface 0.29 eV (31%) too low and the 3 recombinations 0.28 eV (22%) too high. In rev-vdW-DF2, 29 differences between them of over 0.2 eV (0.87 on average) were 58% off, and 86% had the right sign. So rev-vdW-DF2 missed our pass mark (0.2 eV and 25%, with differences under 50% off and 85% right in sign). RPBE met it. Trends between faces are barely tested. No measured case had a halogen, a precursor or a large ligand, or was on Mo or a silicide.", "A random 162 steps were searched again on PET-MAD alone, about three times as hard and from another seed. In rev-vdW-DF2 its top was over 0.1 eV lower (about 14% of a typical barrier) in 24, and that much higher in 11. Only 10 of the lower ones were converged saddles that lead to the products, and those were at most 0.5 eV lower.", "As a test of the program alone, VASP made r²SCAN+rVV10 single points on the same structures for 1099 steps of smaller fragments without spin. Its barriers differed from our DFT code's by a mean 0.004 eV (0.6% of their mean size), and by at most 0.03."], "outcome": "The top is a saddle that was converged on DFT's forces, with a negative curvature along its mode. DFT relaxations from its two sides gave the structures before and after it. Those could stop at 0.05 eV/Å, so either may be a shelf and no true minimum.", "top_above_the_reactants_eV": {"rev-vdW-DF2": 1.71, "r²SCAN+rVV10": 1.71, "optB88-vdW": 1.65, "RPBE": 1.73, "range": "0.08 eV, 5% of their mean size (0.06 eV without RPBE)"}, "reaction_energy_eV": {"rev-vdW-DF2": 0.43, "r²SCAN+rVV10": 0.34, "optB88-vdW": 0.31, "RPBE": 0.55, "range": "0.24 eV, 59% of their mean size (0.12 eV without RPBE)", "signs": "agree"}, "rates": {"about": "By transition-state theory, at kT/h over the highest in free energy of the top and the two sides, with no tunnelling, diffusion or count of equivalent paths. Where two fragments meet, a constant is per site, and is to be multiplied by both coverages. The adsorbate's atoms vibrate harmonically on a rigid slab, with imaginary modes and those under 50 cm⁻¹ raised to that, which understates the entropy of what is loosely bound.", "°C": [200, 300, 400], "forward": {"rev-vdW-DF2_zero_point_change_to_the_top_eV": -0.07, "rev-vdW-DF2_prefactor_over_the_top_at_300_°C_per_s": "8.5e+12", "log10_rate_constant_per_s": {"rev-vdW-DF2": [-4.5, -1.4, 0.8], "r²SCAN+rVV10": [-4.6, -1.5, 0.7], "optB88-vdW": [-3.9, -0.9, 1.2], "RPBE": [-4.8, -1.6, 0.6], "range": [0.9, 0.7, 0.6], "range_without_RPBE": [0.7, 0.6, 0.5]}}, "backward": {"rev-vdW-DF2_zero_point_change_to_the_top_eV": -0.04, "rev-vdW-DF2_prefactor_over_the_top_at_300_°C_per_s": "7.9e+12", "log10_rate_constant_per_s": {"rev-vdW-DF2": [-0.3, 2.1, 3.7], "r²SCAN+rVV10": [-1.4, 1.2, 2.9], "optB88-vdW": [-1.0, 1.5, 3.2], "RPBE": [0.7, 2.8, 4.4], "range": [2.1, 1.6, 1.5], "range_without_RPBE": [1.1, 0.9, 0.8]}}}, "in_rev-vdW-DF2": {"apart": {"CCCHCC*": "C to 1 Al and 2 Ni; C to 1 Al and 1 Ni (×2); C to 1 Al; C to 2 Al and 2 Ni", "C2*": "C to 1 Al and 2 Ni (×2)", "CHCC*": "C to 2 Al and 2 Ni; C to 1 Al and 1 Ni (×2)"}, "along_the_path": {"before": {"eV_against_the_top_on_the_structures_mesh": -1.71, "parting_C3–C5_Å": 1.4, "bonded": "C to 1 Al and 2 Ni; C to 1 Al and 1 Ni (×2); C to 1 Al; C to 2 Al and 2 Ni"}, "top": {"eV_against_the_top_on_the_structures_mesh": 0.0, "parting_C3–C5_Å": 2.26, "bonded": "C to 2 Al and 2 Ni (×2); C to 1 Al and 1 Ni (×3)"}, "after": {"eV_against_the_top_on_the_structures_mesh": -0.91, "parting_C3–C5_Å": 4.23, "bonded": "C to 2 Al and 2 Ni (×2); C to 1 Al and 1 Ni (×2); C to 2 Al and 1 Ni"}}, "at_the_top": {"bonds_to_the_slab_Å": {"C1–Ni(s)": [1.87, 2.22], "C1–Al(s)": [2.15, 2.44], "C2–Ni(s)": [2.01], "C2–Al(s)": [2.38], "C3–Al(s)": [2.05], "C3–Ni(s)": [2.22], "C5–Ni(s)": [2.0], "C5–Al(s)": [2.29], "C6–Ni(s)": [1.91, 2.15], "C6–Al(s)": [2.12, 2.21]}, "own_bonds_Å": {"C1–C2": 1.3, "C2–C3": 1.38, "C3–H4": 1.09, "C5–C6": 1.33}, "bader_charge_e": -2.98, "bader_charges_e": {"C1": -0.73, "C2": -0.46, "C3": -0.46, "H4": 0.1, "C5": -0.34, "C6": -1.09}, "work_function_eV": {"clean": 4.89, "with_it": 4.88}, "d_band_centre_of_the_bonded_atoms_when_clean_eV": -1.53, "largest_move_of_a_slab_atom_Å": 0.37, "wavenumbers_cm-1": "273i 202 225 267 318 328 360 384 392 423 471 506 746 1018 1077 1418 1710 3049", "structure_Å": "C1 0.00 0.00 1.03; C2 1.03 0.57 1.58; C3 2.18 1.34 1.68; H4 2.36 1.97 2.55; C5 3.89 -0.12 1.59; C6 4.99 0.31 0.98; Al(s) -1.67 1.44 0.00; Al(s) 1.50 -1.06 -0.08; Ni(s) 0.84 1.75 -0.04; Ni(s) -1.11 -1.04 -0.06; Al(s) 3.37 1.46 0.02; Ni(s) 3.89 -1.17 -0.11; Al(s) 6.45 -0.91 0.06; Ni(s) 5.90 1.63 -0.05"}}, "run_times": ["a search for a fragment's poses with the learned potential PET-MAD (70 atoms): 471 s on 16 vCPUs (AMD EPYC).", "a search for a step's saddles with the learned potential PET-MAD (70 atoms): 368 s on 16 vCPUs (AMD EPYC).", "rev-vdW-DF2 search for a saddle and its ends in our DFT code, with the learned potential PET-MAD choosing the steps (70 atoms): 428 s on 16 vCPUs (AMD EPYC).", "rev-vdW-DF2 relaxation of a slab in our DFT code (64 atoms): 23 s on 16 vCPUs (AMD EPYC).", "rev-vdW-DF2 single point on a slab in our DFT code, with a search for lower electronic states, 3 runs (64 to 70 atoms): 11 to 186 s each on 16 vCPUs (AMD EPYC).", "r²SCAN+rVV10 single point on a slab in our DFT code, with a search for lower electronic states, 2 runs (64 to 70 atoms): 71 to 104 s each on 16 vCPUs (AMD EPYC).", "optB88-vdW single point on a slab in our DFT code, with a search for lower electronic states, 2 runs (64 to 70 atoms): 18 to 38 s each on 16 vCPUs (AMD EPYC).", "RPBE single point on a slab in our DFT code, with a search for lower electronic states, 2 runs (64 to 70 atoms): 17 to 32 s each on 16 vCPUs (AMD EPYC).", "searches for saddles and their ends with a learned potential, and not DFT (70 atoms): 14 s on one shared H100.", "rev-vdW-DF2 force constants of an adsorbate by finite differences in our DFT code (70 atoms): 381 s on 16 vCPUs (AMD EPYC)."]}